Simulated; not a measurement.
{"formula": "La2Cu2SnGe", "space_group": "P-6m2", "property": "orbital make-up of the electronic states", "method": {"name": "r²SCAN, with Löwdin's projections of the states", "program": "our DFT code", "known_error": "In our tests on 61 crystals, our DFT code and VASP agreed within 0.05 eV on a centre and 1 point on a share nine times in ten, but another choice of orbitals often changes a share by 10 to 60% of itself, and typically moves a centre by 0.1 eV, or by 0.3 for an early metal's d and 0.7 for a metal's p."}, "notes": ["Our DFT code projects the states on free atoms' orbitals, made orthogonal by Löwdin's method, and our own script averages over energy, so counts and shares are approximate.", "A shell's centre is the mean energy of the middle 80% of its filled states, over all its element's atoms, and its marks are the means around their 10% and 90% points. Its count includes its share of the bonds, so a formally empty shell has one too.", "Energies are from the Fermi level, and states are counted down to −12 eV, or −17 for La 5d, Sn 5s, Sn 5p, Ge 4s and Ge 4p. A shell may have gaps between its marks, so its centre is a mean and needn't be a level. Weight in a distant band can pull a mark far out, and the centre too.", "Densities of states are of both spins, and are converged to about 5%, except beside narrow peaks and in dips. Those at the Fermi level are averaged over about 0.1 eV, so beside a steep edge they take in its tail.", "The rest of the states lies in shells that aren't named, such as most elements' outer s, or in no orbital, as between the atoms. Most metals' empty p shells aren't projected on, so their neighbours' counts and shares take in part of that weight.", "The d shell of La is wide enough to take in part of the neighbours' states, so its weight in the filled states and at the Fermi level can be too high.", "The f shell of La is empty in the free atom, so its count is mixed in from other states, and its weight in the filled states and at the Fermi level depends much on the projection.", "These states are calculated without spin–orbit coupling, which would split Sn 5p."], "structure": {"cell": {"a": 4.437, "c": 8.323}, "sites": [["La", "2g", 0, 0, 0.2397], ["Cu", "1c", "1/3", "2/3", 0], ["Cu", "1f", "2/3", "1/3", 0.5], ["Sn", "1d", "1/3", "2/3", 0.5], ["Ge", "1e", "2/3", "1/3", 0]], "relaxed_in": "r²SCAN", "starting_structure": "a calculated one from the Open Quantum Materials Database"}, "values": {"filled_shells": {"La 5d": {"electrons_per_atom": 2.0, "centre_eV": -2.46, "lower_mark_eV": -6.9, "upper_mark_eV": -0.7}, "La 4f": {"electrons_per_atom": 0.2, "centre_eV": -1.69, "lower_mark_eV": -4.4, "upper_mark_eV": -0.5}, "Cu 3d": {"electrons_per_atom": 9.7, "centre_eV": -3.25, "lower_mark_eV": -3.8, "upper_mark_eV": -2.6}, "Sn 5s": {"electrons_per_atom": 1.4, "centre_eV": -7.63, "lower_mark_eV": -8.3, "upper_mark_eV": -4.3}, "Sn 5p": {"electrons_per_atom": 3.3, "centre_eV": -2.11, "lower_mark_eV": -4.3, "upper_mark_eV": -0.7}, "Ge 4s": {"electrons_per_atom": 1.4, "centre_eV": -8.59, "lower_mark_eV": -9.1, "upper_mark_eV": -5.6}, "Ge 4p": {"electrons_per_atom": 3.3, "centre_eV": -2.24, "lower_mark_eV": -4.4, "upper_mark_eV": -0.8}}, "states_at_the_fermi_level_per_eV_per_atom": 0.25, "mean_states_per_eV_per_atom_in_ranges_from_the_fermi_level": {"−1.5 to 0 eV": 0.6, "−0.3 to 0 eV": 0.12, "0 to 0.3 eV": 0.93, "0 to 1.5 eV": 0.56}, "shares_at_the_fermi_level_percent": {"La 5d": 64, "Sn 5p": 9, "Cu 3d": 7, "Ge 4p": 6, "La 4f": 4, "the rest": 9}, "states_at_the_fermi_level_per_eV_per_atom_of_its_element": {"La 5d": 0.47, "La 4f": 0.027, "Cu 3d": 0.053, "Sn 5s": 0.004, "Sn 5p": 0.13, "Ge 4s": 0.003, "Ge 4p": 0.094}}, "ground_state": {"method": "r²SCAN", "program": "our DFT code", "energy_above_hull_meV_per_atom": 18, "magnetic_order": "none"}, "notes_on_the_results": {"notes": ["Within 1.5 eV of the Fermi level the density of states, per eV and atom and averaged over about 0.1 eV, is highest (1.48) at −0.90 eV. It stays above half of that from −1.18 to −0.73 eV. Within 1.5 eV of the Fermi level it is lowest (0.11) at −0.20 eV."]}, "run_times": {"this_property": ["Our DFT code, r²SCAN single point with density of states (6 atoms, 405 k-points, 2,312-point k-mesh for the density of states): 71 s on 4 vCPUs (AMD EPYC)."]}}